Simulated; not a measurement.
{"formula": "InTiF6", "space_group": "P-1", "property": "electronic permittivity and Born charges", "method": {"name": "HSE06 perturbation theory, with the ions held, on the structure from r²SCAN+U (U = 1.4 eV on Ti), in its magnetic order", "program": "dft", "known_error": "In our tests of HSE06 on 15 magnetic insulators, beside four in which it gave no value or didn't finish, the electronic permittivity was typically 6% from the measured one, and no crystal's mean error was much over 10%, except in two compounds of Eu, whose values were 20 and 51% too high."}, "notes": ["The indices and the reflectance, at normal incidence, hold well below the gap and above the vibrations, and the polarisability is by Clausius and Mossotti's relation. A single permittivity is a mean over directions, and the single index and the reflectance follow from the mean electronic permittivity. The principal indices are listed lowest first, and the birefringence is their spread.", "Tensors have x along a and y in the plane of a and b, and a Born tensor is that of the atom at its site's listed position, with a row for each direction of the field. An element's sites are numbered in the structure's order.", "The structure's stability wasn't tested in HSE06.", "The remaining notes are on the crystal's structure and ground state.", "In our tests on five chlorides and bromides, the gap in r²SCAN with a U was up to 1.5 eV too narrow. We have tested no fluoride, whose gap may be several eV too narrow.", "r²SCAN+U can choose the wrong magnetic order, or give one to a crystal that really has none.", "A U can give moments to a compound with one d electron that really has none, as it does the metal SrVO₃, and VO₂, whose ions really pair.", "With a U, an order of the d orbitals can distort a crystal far more than it really does."], "caution": "The crystal's structure or ground state is in some doubt; see the notes after the results.", "values": {"electronic_permittivity": 2.22, "refractive_index": 1.49, "principal_refractive_indices": [1.484, 1.486, 1.502], "birefringence": 0.018, "reflectance_below_the_gap": 0.039, "electronic_polarisability_Å3_per_formula_unit": 7.82, "electronic_permittivity_tensor": [[2.21, 0, 0], [0, 2.21, 0], [0, 0, 2.26]], "born_charges_e": [{"site": "In", "mean": 3.41, "tensor": [[3.37, -0.3, 0.01], [0.29, 3.34, -0.02], [0.02, -0.02, 3.52]]}, {"site": "Ti", "mean": 3.59, "tensor": [[3.59, 0.34, 0.13], [-0.37, 3.43, -0.12], [0.09, -0.14, 3.74]]}, {"site": "F1", "mean": -1.14, "tensor": [[-0.73, 0.09, 0.05], [0.1, -1.48, -0.65], [0.07, -0.63, -1.21]]}, {"site": "F2", "mean": -1.19, "tensor": [[-1.46, 0.31, -0.67], [0.33, -0.88, 0.32], [-0.66, 0.3, -1.23]]}, {"site": "F3", "mean": -1.16, "tensor": [[-1.29, -0.42, 0.55], [-0.4, -1.02, 0.4], [0.53, 0.42, -1.19]]}]}, "structure": {"cell": {"a": 5.186, "b": 5.232, "c": 5.61, "alpha": 63.3, "beta": 62.69, "gamma": 60.95}, "sites": [["In", "1a", 0, 0, 0], ["Ti", "1h", 0.5, 0.5, 0.5], ["F", "2i", 0.1274, 0.7396, 0.7493], ["F", "2i", 0.2637, 0.6277, 0.2514], ["F", "2i", 0.3813, 0.1345, 0.7393]], "relaxed_in": "r²SCAN+U (U = 1.4 eV on Ti)", "starting_structure": "a calculated one from the Alexandria database"}, "ground_state": {"method": "r²SCAN+U", "program": "dft", "energy_above_hull_meV_per_atom": 4, "magnetic_order": "ferromagnetic", "kind_of_order_is_decided_in_this_method": false}, "notes_on_the_results": {"notes": ["The remaining notes are on the crystal's structure and ground state.", "The crystal's relaxation began in space group R-3 with 8 atoms in the primitive cell, and didn't keep that symmetry.", "The magnetic order is undecided, since the lowest states are too close to rank with confidence.", "The gap depends on the order: in r²SCAN+U and on the same k-points, another state, with opposed spins and no net moment, has a gap that is 0.14 eV wider."]}, "run_times": {"this_property": ["HSE06 single point (8 atoms, 48 k-points, spin-polarised): 1.9 min on 16 vCPUs (Intel Xeon).", "HSE06 DFPT permittivity and Born charges with their ground state (8 atoms, 48 k-points, further k-points of its own for the field's response, spin-polarised): 4.1 min on 16 vCPUs (AMD EPYC).", "Together these used 96 vCPU-minutes."]}}